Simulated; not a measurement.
{"formula": "Rb2CePd3F12", "space_group": "R-3m", "property": "band gap", "method": {"name": "HSE06, without phonons or spin–orbit coupling, but for the values that name the coupling", "program": "dft", "known_error": "In our three tests on gaps that end in an empty f level, HSE06 without spin–orbit coupling lay 0 to 1.1 eV above the measured optical gap."}, "notes": ["If this gap lies between the filled and the empty d levels of Pd, excitations within that shell can absorb light far below it.", "HSE06's band edges were sought on its k-mesh, at points where the ground state's bands lie at or near their edges, and where its own levels pointed to a narrower gap. So a place that symmetry doesn't fix is usually taken from those bands, and is only rough.", "Coordinates of k are in the reciprocal axes of the conventional cell."], "structure": {"cell": {"a": 6.64, "c": 24.83}, "sites": [["Rb", "6c", 0, 0, 0.3762], ["Ce", "3a", 0, 0, 0], ["Pd", "9d", 0.5, 0, 0.5], ["F", "18h", 0.1438, 0.8562, 0.2], ["F", "18h", 0.1591, 0.8409, 0.9542]], "relaxed_in": "r²SCAN", "starting_structure": "a calculated one from the Alexandria database"}, "values": {"band_gap_eV": 3.16, "gap_type": "indirect", "valence_top_at": "zone-boundary point k = (0, 0, 1.5)", "conduction_bottom_at": "zone-boundary point k = (0, 0.5, 1)", "least_direct_gap_eV": 3.27, "least_direct_gap_at": "near k = (0.1, 0.1, 1.5)", "band_gap_with_spin_orbit_eV": 3.08}, "ground_state": {"method": "r²SCAN", "program": "dft", "energy_above_hull_meV_per_atom": 108, "band_gap_eV": 1.33, "magnetic_order": "none"}, "notes_on_the_results": {"notes": ["The gap with spin–orbit coupling is HSE06's, less the 0.08 eV that the coupling takes from the gap in r²SCAN on this structure."]}, "run_times": {"this_property": ["HSE06 single point with band energies (18 atoms, 4×4×4 k-mesh, bands at 2 k-points): 2.2 min on 16 vCPUs (Intel Xeon).", "r²SCAN+SOC single point with band energies (18 atoms, 36 k-points, with a search for the band edges over many further k-points): 18 s on 16 vCPUs (Intel Xeon).", "Together these used 41 vCPU-minutes.", "Of these, the runs added for a study of the band edges with spin–orbit coupling (methods run: r²SCAN+SOC) used 4.8 vCPU-minutes.", "A calculation may also rest on runs that weren't added for it."]}}